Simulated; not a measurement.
{"formula": "C22H18F4I2N2S2", "space_group": "P-1", "property": "refractive index and optical absorption", "method": {"name": "r²SCAN+rVV10 by independent particles, moved to HSE06's gap, without excitons, local fields, phonons or spin–orbit coupling", "program": "dft", "known_error": "In our tests on three crystals of molecules or rare-gas atoms the refractive index was 6 to 9% too high, partly because their relaxed cells are denser than the measured ones."}, "notes": ["Local fields, which are strong in a molecule or a molecular ion, would lower the index most along its bonds, and can halve the birefringence. If p, d or f levels of I form a band edge, spin–orbit coupling mixes them, which can brighten a weak or forbidden transition, though not one that parity forbids, and can shrink the spread between polarisations.", "The onsets rest on HSE06's gap, which is too narrow in such crystals, and leave out excitons, which lower a real edge and so take back much of that error, or reverse it. In our two tests, that gap lay 0.3 and 0.4 eV above the measured edge of absorption.", "Coordinates of k are in the reciprocal axes of the conventional cell.", "The remaining notes are on the crystal's structure and ground state.", "In a crystal of molecules, the gap in r²SCAN+rVV10 was typically 35 to 45% narrower than by G₀W₀ in our tests."], "structure": {"cell": {"a": 8.031, "b": 8.425, "c": 9.251, "alpha": 100.07, "beta": 92.2, "gamma": 111.11}, "sites": [["C", "2i", 0.0346, 0.4202, 0.207], ["C", "2i", 0.1359, 0.8308, 0.5999], ["C", "2i", 0.1454, 0.6024, 0.7396], ["C", "2i", 0.225, 0.7191, 0.6475], ["C", "2i", 0.2421, 0.5074, 0.7846], ["C", "2i", 0.3441, 0.974, 0.072], ["C", "2i", 0.3943, 0.7373, 0.6029], ["C", "2i", 0.4079, 0.5218, 0.737], ["C", "2i", 0.4139, 0.1157, 0.005], ["C", "2i", 0.4321, 0.8588, 0.0653], ["C", "2i", 0.4841, 0.6372, 0.6455], ["H", "2i", 0.0467, 0.4737, 0.1072], ["H", "2i", 0.0567, 0.2982, 0.1832], ["H", "2i", 0.0817, 0.3785, 0.5035], ["H", "2i", 0.0914, 0.1769, 0.5131], ["H", "2i", 0.1449, 0.5124, 0.2882], ["H", "2i", 0.1856, 0.4205, 0.859], ["H", "2i", 0.4547, 0.831, 0.5348], ["H", "2i", 0.3854, 0.3483, 0.3905], ["H", "2i", 0.4784, 0.4457, 0.774], ["N", "2i", 0.0268, 0.2476, 0.472], ["S", "2i", 0.2408, 0.0477, 0.6408], ["I", "2i", 0.1169, 0.9392, 0.1834], ["F", "2i", 0.334, 0.2301, 0.0064], ["F", "2i", 0.3698, 0.72, 0.1276]], "relaxed_in": "r²SCAN+rVV10", "starting_structure": "a measured one from the Crystallography Open Database"}, "values": {"refractive_index_at_long_wavelengths": 1.85, "electronic_permittivity": 3.44, "refractive_index_at_589_nm": 1.92, "refractive_index_at_589_nm_by_polarisation": {"at 35° from c": 1.69, "at 14° from b": 1.98, "at 23° from a": 2.05}, "birefringence_at_long_wavelengths": 0.32, "birefringence_at_589_nm": 0.359, "abbe_number": 18, "onset_of_direct_absorption_at_1_per_μm_eV": 3.6, "onset_above_band_gap_eV": 0.08, "onset_of_direct_absorption_at_10_per_μm_eV": 4.34, "direct_absorption_at_589_nm_per_μm": 0, "efficiency_of_an_ideal_solar_cell_0.5_μm_thick_by_direct_absorption_percent": 0.9}, "ground_state": {"method": "r²SCAN+rVV10", "program": "dft", "energy_above_hull_meV_per_atom": 266, "magnetic_order": "none"}, "notes_on_the_results": {"notes": ["Every transition is moved up by 0.78 eV, which makes the least direct gap 3.52 eV, as in HSE06. That is also its band gap, to within 0.02 eV.", "The transition across r²SCAN+rVV10's least direct gap, at the zone-boundary point k = (0.5, −0.5, 0.5), is weak: its Kane energy 2|p|²/m is 0.14 eV, as a mean over polarisations. The first transition at that point whose mean Kane energy is 1 eV or more lies 1.13 eV higher.", "Some polarisation reaches 1 per μm at 3.53 eV, and at 4.37 eV all of them do, a spread of 0.84 eV. The first polarisation lies at 22° from b and the last at 33° from a, 79° apart.", "Up to 11 eV, the mean ε₂, smoothed by 0.1 eV, has peaks of 4.0 at 5.4 eV, 4.3 at 6.2 eV and 2.7 at 9.3 eV.", "The remaining notes are on the crystal's structure and ground state.", "Its volume ends 8% smaller than in the measured structure from which it began. The calculation leaves out thermal and zero-point expansion."]}, "run_times": {"this_property": ["HSE06 single point with band energies (50 atoms, 18 k-points, bands at 8 k-points): 27 s on 32 vCPUs (Intel Xeon).", "r²SCAN+rVV10 single point with independent-particle optics (50 atoms, 36 k-points, 226 bands, k·p interpolation between the k-points): 1.8 min on 16 vCPUs (Intel Xeon).", "r²SCAN+rVV10 single point with independent-particle optics (50 atoms, 36 k-points, 1 k-point for the optics, 73 empty bands): 51 s on 16 vCPUs (Intel Xeon).", "Together these used 57 vCPU-minutes."]}}